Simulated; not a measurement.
{"formula": "MgCdTeSe", "space_group": "R3m", "property": "relaxed structure and formation energy", "method": {"name": "r²SCAN+rVV10", "program": "dft", "known_error": "On compounds with a large volume per atom in our tests, it missed measured formation enthalpies by 0.06 eV per atom and volumes by 1.7% on average. Its competing phases and elements may have used any of our builds. Put on one zero, their energies agreed within 0.13 meV per atom in nine of ten, but about one magnetic run in fifty ended in another state."}, "notes": ["A learned potential took the relaxation's first steps, and DFT finished it. No distortion of lower symmetry was looked for, except any that an order of spins or orbitals brings, so the crystal may be unstable against one.", "The values with spin–orbit coupling rest on a further run, with no atom moved. All the others leave it out.", "The hull is built from a list of measured and predicted phases of these elements, in the same method. Most of those were relaxed by a learned potential and then loosely by DFT, which in a few left the potential's cell as it was.", "Our list of phases has no other structure of this formula, so none was compared.", "The gap in r²SCAN+rVV10 is typically 20 to 30% too narrow, by our tests.", "With spin–orbit coupling a gap in r²SCAN+rVV10 is usually too narrow, so it needn't be nearer the real one than the gap without."], "values": {"formation_energy_eV_per_atom": -0.922, "energy_above_hull_meV_per_atom": 72, "cohesive_energy_eV_per_atom": 3.01, "band_gap_eV": 1.5, "gap_is_direct": true, "least_direct_gap_eV": 1.5, "density_g_per_cm3": 4.69, "volume_Å3_per_atom": 30.38, "magnetic_order": "none", "formation_energy_with_spin_orbit_eV_per_atom": -0.918, "band_gap_with_spin_orbit_eV": 1.24, "least_direct_gap_with_spin_orbit_eV": 1.24, "dimensions_of_bonding": 3, "is_polar": true, "nearest_neighbours_Å": {"Mg–Se": 2.63, "Cd–Se": 2.65, "Cd–Te": 2.78}, "neighbours": {"Mg": "3 Se at 2.63 Å and 1 Te at 2.80 Å [MgSe₃Te tetrahedron, angles 105 to 114°]", "Cd": "1 Se at 2.65 Å and 3 Te at 2.78 Å [CdSeTe₃ tetrahedron, angles 105 to 114°]", "Te": "3 Cd at 2.78 Å and 1 Mg at 2.80 Å", "Se": "3 Mg at 2.63 Å and 1 Cd at 2.65 Å"}, "lowest_mixture_of_other_formulas": [{"formula": "CdTe", "space_group": "F-43m", "share_of_atoms": 0.5, "formation_energy_eV_per_atom": -0.517, "structure_is_from": "the Materials Project"}, {"formula": "MgSe", "space_group": "Fm-3m", "share_of_atoms": 0.5, "formation_energy_eV_per_atom": -1.473, "structure_is_from": "the Materials Project"}], "energy_above_that_mixture_meV_per_atom": 72}, "structure": {"cell": {"a": 4.409, "c": 21.656}, "sites": [["Mg", "3a", 0, 0, 0], ["Cd", "3a", 0, 0, 0.4864], ["Te", "3a", 0, 0, 0.8709], ["Se", "3a", 0, 0, 0.364]], "relaxed_in": "r²SCAN+rVV10", "before_relaxation": {"source": "a calculated one from the Alexandria database", "space_group": "R3m", "cell": {"a": 4.468, "c": 21.919}, "sites": [["Mg", "3a", 0, 0, 0], ["Cd", "3a", 0, 0, 0.4869], ["Te", "3a", 0, 0, 0.8711], ["Se", "3a", 0, 0, 0.3642]]}}, "notes_on_the_results": {"notes": ["Through its 1 Te and 3 Se, Mg shares corners with 6 Mg (Mg–Se–Mg 114°) and 6 Cd. Through its 3 Te and 1 Se, Cd shares corners with 6 Mg and 6 Cd (Cd–Te–Cd 105°).", "The formation energy is relative to hcp Mg, hcp Cd, trigonal Te and trigonal Se.", "No moments survive from a start with parallel spins.", "The band gap is direct, at Γ."]}, "run_times": {"relaxation_and_ground_state": ["The learned potential PET-MAD, first guess at the structure, which DFT may not use (4 atoms): 13 s on 4 vCPUs (Intel Xeon).", "r²SCAN+rVV10 single point, 3 runs (4 atoms): from 6 s (49 k-points) to 10 s (338 k-points) on 4 vCPUs (AMD EPYC), summing to 24 s.", "r²SCAN+rVV10 relaxation (4 atoms, 108 k-points, 5 steps): 10 s on 4 vCPUs (AMD EPYC).", "r²SCAN+rVV10 single point with band energies, 2 runs (4 atoms, 108 k-points): 7 s (bands at 3 k-points) and 10 s (bands at 68 k-points) on 4 vCPUs (AMD EPYC).", "r²SCAN+rVV10+SOC single point with band energies (4 atoms, 49 k-points, bands at 7 k-points): 10 s on 4 vCPUs (AMD EPYC).", "r²SCAN+rVV10+SOC single point with band energies (4 atoms, 49 k-points, with a search for the band edges over many further k-points): 7 s on 16 vCPUs (AMD EPYC).", "Together these used 6.8 vCPU-minutes."]}}